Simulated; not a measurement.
{"formula": "V6Ni7", "space_group": "R-3m", "property": "magnetic ground state among collinear orders", "method": {"name": "r²SCAN", "program": "dft", "known_error": "On metals of V to Ni other than oxides and halides in our tests, it told rightly whether a magnet has a net moment or is an antiferromagnet in 82 of 96, made strong magnets' net moments 14% too large on average, and gave moments to 13 of 22 that have no magnetic order. Its competing phases and elements may have used any of our builds. Put on one zero, their energies agreed within 0.13 meV per atom in nine of ten, but about one magnetic run in fifty ended in another state."}, "notes": ["The moments are spins alone, and a site's is that within a sphere whose radius is about 0.4 of its atom's shortest bond.", "A label such as V1 counts that element's sites, in the structure's order.", "The polarisation is averaged over about 0.1 eV.", "Moments that are too large can reverse the polarisation's sign, as they do in iron.", "In our tests r²SCAN made most magnetic metals' net moments too large, a few by over half. A weak moment can be several times too large, and even a large one may not be real.", "r²SCAN's large moments on V made several metals' volumes over 5% too large in our tests."], "caution": "Some of these results are doubtful; see the notes after them.", "structure": {"cell": {"a": 4.643, "c": 24.656}, "sites": [["V", "6c", 0, 0, 0.1658], ["V", "6c", 0, 0, 0.3502], ["V", "6c", 0, 0, 0.4549], ["Ni", "3a", 0, 0, 0], ["Ni", "18h", 0.1661, 0.8339, 0.7455]], "relaxed_in": "r²SCAN", "starting_structure": "a calculated one from the Open Quantum Materials Database"}, "values": {"magnetic_order": "ferrimagnetic", "kind_of_order_is_decided_in_this_method": true, "net_moment_μB_per_formula_unit": 3.67, "magnetisation_T": 0.28, "site_moments_μB": {"V1": -0.39, "V2": 1.53, "V3": -0.09, "Ni1": 0.4, "Ni2": 0.18}, "spin_polarisation_at_fermi_level_percent": 27, "list_of_orders": [{"order": "parallel spins on V2 with V1 opposed", "energy_meV_per_magnetic_atom": 0}, {"order": "spins opposed in half of the V1–V1 pairs at 2.68 Å, none of the V2–V2 pairs at 2.81 Å and 5/8 of the V1–V2 pairs at 4.55 Å", "energy_meV_per_magnetic_atom": 18.5}, {"order": "spins opposed in all of the V1–V1 pairs at 2.68 Å, none of the V2–V2 pairs at 2.81 Å and 1/4 of the V1–V2 pairs at 4.55 Å", "energy_meV_per_magnetic_atom": 34}]}, "ground_state": {"method": "r²SCAN", "program": "dft", "energy_above_hull_meV_per_atom": 45}, "notes_on_the_results": {"notes": ["By their coarse meshes of k-points, the list's energies can be several meV off.", "This is the lowest state found from 11 collinear starts. The list's distances and energies, per magnetic atom, are from rougher runs with fewer k-points, on the structure relaxed from parallel spins. With the two compared states relaxed and with the full k-points, the best other state of short period whose large spins aren't parallel (spins opposed in all of the V1–V1 pairs at 2.68 Å, none of V2–V2 at 2.81 Å and 1/4 of V1–V2 at 4.55 Å) lies 28 meV per magnetic atom higher. An order that turns over less often, as with two layers up and two down, or unevenly, as with one spin in four, lies closer to parallel spins, at +15.9 meV per magnetic atom with the full k-points, but isn't counted as the best other state. The list leaves out further states, from +58 up. The atoms that count as magnetic here are 1/3 of the V."]}}